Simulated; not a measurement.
{"property": "how strain changes a hop's barrier", "host": "rutile GeO2", "formula": "GeO2", "defect": "an interstitial Mn", "symbol": "Mn_i", "method": "Plane-wave PAW DFT, in a supercell of 144 sites with one k-point away from Γ, Gaussian smearing of 0.01 eV and no symmetry, at 0 K and without vibrations, dispersion or spin–orbit coupling. The starts are the lowest form and the highest saddle of the lowest path for long-range travel that a search with elastic bands had found in r²SCAN, without strain and with an older build. r²SCAN relaxed the atoms to 0.005 eV/Å without strain, and to 0.01 at each strain of the series. The saddle, to twice those forces, came from a minimum-mode search that tested its curvature and order once but not its ends, and was mostly followed by relaxations across that mode and our own Newton steps along it. HSE06 and PBEsol each moved the atoms again, without strain. Each method has its own lattice and elastic constants, and its cutoff's middle is 570 eV in r²SCAN, 510 eV in HSE06 and 510 eV in PBEsol. Each relaxed cell was searched for lower electronic states, with an open shell's net spin held. A strained one starts from the unstrained structure and magnetic order, so another form may come lower under strain. Dipoles come from the stress less the perfect supercell's, averaged over the defect's own symmetry. Charged formation energies have Kumagai and Oba's correction, with r²SCAN's static permittivity and its slope in the strain. Their dipoles take the band edge's own slope, in place of the program's estimated offset. A barrier is a plain difference of energies.", "known_error": "This kind missed its check against measurements. The main methods missed five measured migration volumes, all small, by 93% of their mean size on average. Only one was in a host with a gap, germanium, where r²SCAN has the right sign but over twice the size. No saddle's anisotropy was checked. A migration volume can depend on the supercell's size, mostly in oxides and Ge. In r²SCAN a larger supercell changed 13 of 77 migration volumes by over 10% and 0.5 Å³, with a median of 19% among those. Ten of them were among the 32 in oxides, and two among the five in Ge.", "definitions": "Strain and stress are positive in tension. The conventional cell's a lies along x and its b in the plane of x and y, and tensors are listed as xx, yy, zz, yz, xz and xy. The elastic dipole is minus the formation energy's slope in the strain, with the atoms' chemical potentials fixed. The relaxation volume is that energy's slope in the pressure, where 1 Å³ is 6.24 meV/GPa. It's the crystal's change of volume at a fixed number of sites. An atom's listed neighbours are only its nearest, and may leave out bonds that are over about a tenth longer. A charged defect's values depend on where its electrons go, and have the Fermi level tied to the valence band's top unless they name the conduction band. Where a strain splits either edge, dipoles and slopes take its mean. The barrier is the saddle's energy over the lowest form's, which needn't lie beside it, and leaves out the defect's formation. The migration dipole is the saddle's less the mean over the lowest form's orientations, and a positive migration volume means that pressure raises the barrier. Under biaxial strain the crystal is a film on the named plane with a free face, and under uniaxial stress a bar along the named direction with free sides, both by linear elasticity. Slopes are for the printed orientation under each equivalent plane or direction. The series takes at each sign the one that lowers the energy most, as if the defect could turn, and does so for the form and the saddle separately, so it gives the easiest copy of this hop, which needn't be enough for long-range travel. The barrier's slopes hold only while a strain splits the lowest form's orientations by less than kT.", "notes": ["This charge needn't be the stable one at a given Fermi level.", "Without strain, one such path runs only along one line, or any equivalent one, and the search found none as low that spreads further.", "All the methods share a supercell and k-point that needn't have the host's symmetry. Where an unpaired electron has nearly equal orbitals to choose from, that can pick one or turn the dipole."], "host_crystal": {"space_group": "P4_2/mnm", "a_b_c_Å": {"r²SCAN": [4.412, 4.412, 2.87], "HSE06": [4.408, 4.408, 2.861], "PBEsol": [4.428, 4.428, 2.884]}, "volume_per_atom_Å3": {"r²SCAN": 9.31, "HSE06": 9.27, "PBEsol": 9.42}, "bulk_modulus_GPa": {"r²SCAN": 241, "HSE06": 244, "PBEsol": 220}, "elastic_constants_in_r²SCAN_GPa": {"C11": 324, "C12": 181, "C13": 177, "C33": 581, "C44": 157, "C66": 259}, "band_gap_eV": {"r²SCAN": 2.5, "HSE06": 3.85, "PBEsol": 1.58}, "gap_under_pressure_meV_per_GPa": {"r²SCAN": 51.4, "HSE06": 52.8, "PBEsol": 51.4}}, "lowest_form": {"charge": 3, "net_spin_μB": 4, "structure_in_r²SCAN": {"point_group_within_0.04_Å": "2/m", "in_words": "One Mn lies between the sites, with 2 O at 1.80 Å, 4 O at 2.04 Å and 2 Ge at 2.56 Å. The host's other largest moves are Ge by 0.36 Å and Ge by 0.36 Å. The largest moments, in μB, are 3.47 on Mn.", "nearest_atoms_Å": ["Mn 0.00 0.00 0.00", "O 0.94 1.53 0.00", "O -0.94 -1.53 0.00", "O -1.32 0.80 1.34", "O 1.32 -0.80 -1.34", "O -1.32 0.80 -1.34", "O 1.32 -0.80 1.34", "Ge -2.56 0.04 0.00", "Ge 2.56 -0.04 0.00"]}, "Bader_charges_and_volumes_in_r²SCAN": "Mn +1.76 e and 6.9 Å³; the perfect host's Ge +2.61 e and 5.9 Å³; the perfect host's O -1.31 e and 11.0 Å³", "elastic_dipole_eV": {"r²SCAN": [27.6, 37.7, 14.4, 0.0, 0.0, 0.0], "HSE06": [29.0, 38.5, 13.7, 0.0, 0.0, 0.1], "PBEsol": [24.3, 34.1, 14.1, 0.0, 0.0, -0.2]}, "relaxation_volume_Å3": {"r²SCAN": 19.8, "HSE06": 20.3, "PBEsol": 19.6}, "relaxation_volume_with_the_Fermi_level_at_the_conduction_band_Å3": {"r²SCAN": 44.5, "HSE06": 45.6, "PBEsol": 44.3}}, "saddle": {"charge": 3, "net_spin_μB": 4, "structure_in_r²SCAN": {"point_group_within_0.04_Å": "-4", "in_words": "One Mn lies between the sites, with 4 O at 1.84 Å and 4 Ge at 2.64 to 2.65 Å. The host's other largest moves are Ge by 0.33 Å, Ge by 0.33 Å, Ge by 0.33 Å and Ge by 0.33 Å. The largest moments, in μB, are 3.45 on Mn.", "nearest_atoms_Å": ["Mn 0.00 0.00 0.00", "O 0.90 -1.48 0.63", "O -1.48 -0.90 -0.63", "O -0.90 1.48 0.63", "O 1.48 0.90 -0.63", "Ge 0.05 -2.53 -0.76", "Ge -0.05 2.53 -0.76", "Ge -2.53 -0.05 0.76", "Ge 2.53 0.05 0.76"]}, "Bader_charges_and_volumes_in_r²SCAN": "Mn +1.72 e and 7.3 Å³", "elastic_dipole_eV": {"r²SCAN": [35.3, 35.3, 12.3, 0.0, 0.0, 0.0], "HSE06": [36.5, 36.5, 11.9, 0.0, 0.0, 0.0], "PBEsol": [31.5, 31.5, 12.1, 0.0, 0.0, 0.0]}, "relaxation_volume_Å3": {"r²SCAN": 21.1, "HSE06": 21.6, "PBEsol": 20.8}, "relaxation_volume_with_the_Fermi_level_at_the_conduction_band_Å3": {"r²SCAN": 45.8, "HSE06": 47.0, "PBEsol": 45.5}}, "hop": {"largest_moves_between_its_ends": "Mn by (0.0, 0.0, 1.4) Å", "barrier_eV": {"r²SCAN": 0.66, "HSE06": 0.67, "PBEsol": 0.57}, "migration_dipole_eV": {"r²SCAN": [2.7, 2.7, -2.1, 0.0, 0.0, 0.0], "HSE06": [2.7, 2.7, -1.8, 0.0, 0.0, 0.0], "PBEsol": [2.3, 2.3, -2.1, 0.0, 0.0, 0.0]}, "migration_volume_Å3": {"r²SCAN": 1.3, "HSE06": 1.3, "PBEsol": 1.2}, "slopes_of_the_barrier": {"meV_per_%_of_biaxial_strain": {"(0 0 1)": {"r²SCAN": -66, "HSE06": -65, "PBEsol": -58}}, "meV_per_%_of_strain_under_uniaxial_stress": {"[1 0 0], [0 1 0]": {"r²SCAN": -18, "HSE06": -18, "PBEsol": -14}}}, "classical_rates_with_an_assumed_prefactor_of_1e13_per_s": {"at_400_°C": {"log10_of_hops_per_s": {"r²SCAN": 8.1, "HSE06": 8.0, "PBEsol": 8.7}, "factor_at_1_GPa_of_pressure": {"r²SCAN": 0.87, "HSE06": 0.87, "PBEsol": 0.88}, "range_of_the_methods_in_decades": 0.7}}}, "agreement_of_the_methods": "Each of the defect's volumes and slopes has 3 methods. Of the 7 that aren't close to zero, they agree on every sign, and their range is a median 4% of the largest size.", "series_in_r²SCAN": {"hydrostatic_pressure": {"volume_change_%": [-1.5, 0.0, 1.5], "pressure_GPa": [3.79, 0.0, -3.44], "lowest_form": {"mean_distance_from_Mn_to_its_2_nearest_O_Å": [1.791, 1.796, 1.801]}, "saddle": {"mean_distance_from_Mn_to_its_4_nearest_O_Å": [1.839, 1.844, 1.849]}, "barrier_eV": [0.685, 0.658, 0.629]}, "biaxial_strain_on_(0 0 1)": {"strain_%": [-2.0, -1.0, 0.0, 1.0, 2.0], "stress_GPa": [-8.91, -4.21, 0.0, 3.72, 6.98], "volume_change_per_unit_strain": 1.39, "lowest_form": {"mean_distance_from_Mn_to_its_2_nearest_O_Å": [1.784, 1.789, 1.796, 1.804, 1.813]}, "saddle": {"mean_distance_from_Mn_to_its_4_nearest_O_Å": [1.831, 1.837, 1.844, 1.852, 1.86]}, "barrier_eV": [0.789, 0.725, 0.658, 0.596, 0.549]}, "uniaxial_stress_along_[1 0 0]_unless_another_is_named": {"strain_%": [-1.0, 0.0, 1.0], "stress_GPa": [-2.09, 0.0, 2.06], "volume_change_per_unit_strain": 0.37, "lowest_form": {"direction": ["[1 0 0]", null, "[0 1 0]"], "mean_distance_from_Mn_to_its_2_nearest_O_Å": [1.798, 1.796, 1.802]}, "saddle": {"mean_distance_from_Mn_to_its_4_nearest_O_Å": [1.843, 1.844, 1.846]}, "barrier_eV": [0.751, 0.658, 0.715]}}, "run_times": ["r²SCAN relaxation and search for lower states of the perfect supercell, in the DFT code (144 atoms): 155 s on 8 vCPUs (Intel Xeon).", "r²SCAN relaxation and search for lower states, in the DFT code (145 atoms): 270 s on 8 vCPUs (AMD EPYC).", "r²SCAN relaxations and searches for lower states under strain of the perfect supercell, in the DFT code, 4 runs (144 atoms): 183 to 333 s each on 8 vCPUs (AMD EPYC).", "r²SCAN relaxations and searches for lower states under strain, in the DFT code (145 atoms): 1,896 s on 8 vCPUs (Intel Xeon).", "r²SCAN saddle search and search for lower states, in the DFT code (145 atoms): 1,673 s on 8 vCPUs (AMD EPYC).", "r²SCAN saddle searches and searches for lower states under strain, in the DFT code (145 atoms): 4,840 s on 8 vCPUs (Intel Xeon).", "HSE06 relaxation and search for lower states of the perfect supercell, in the DFT code (144 atoms): 21 s on one H200.", "HSE06 relaxation and search for lower states, in the DFT code (145 atoms): 28 s on one H100.", "HSE06 saddle search and search for lower states, in the DFT code (145 atoms): 27 s on one H100.", "PBEsol relaxation and search for lower states of the perfect supercell, in the DFT code (144 atoms): 51 s on 8 vCPUs (AMD EPYC).", "PBEsol relaxation and search for lower states, in the DFT code (145 atoms): 154 s on 8 vCPUs (AMD EPYC).", "PBEsol saddle search and search for lower states, in the DFT code (145 atoms): 254 s on 8 vCPUs (Intel Xeon)."]}